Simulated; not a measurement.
{"formula": "Na2NpPuN4", "space_group": "P2/m", "property": "phonon spectrum", "method": {"name": "harmonic phonons by finite displacements in r²SCAN", "program": "The DFT code for the forces and phonopy 4.13 for the interpolation, with our own scripts for the force constants and sums", "known_error": "Our tests against measurement had no spectrum whose electrons changed their state."}, "notes": ["Wavevectors q are in the reciprocal axes of the conventional cell.", "The vibrations are calculated without spin–orbit coupling, which can shift them with such heavy atoms.", "We haven't tested the vibrations of any compound of Np, Pu, Am or Cm against measurement.", "The remaining notes are on the crystal's structure and ground state.", "A partly filled 5f shell has several states in r²SCAN, and a calculation can end in one that is up to 0.1 eV per atom above the lowest, with another gap and another ranking of the magnetic orders.", "The ground state's moments on neptunium and plutonium are the spins alone, without the orbital moments that spin–orbit coupling brings. The real moments on neptunium and plutonium, and their order, may be quite different, or they may vanish.", "r²SCAN puts the filled 5f levels of neptunium and plutonium too high and the empty ones too low, so the real gap may be much wider than r²SCAN's.", "The ground state's two gaps alone don't show whether spin–orbit coupling has inverted the bands.", "With spin–orbit coupling a gap in r²SCAN is usually too narrow, unless the bands are inverted, so it needn't be nearer the real one than the gap without.", "r²SCAN can choose the wrong magnetic order, or give one to a crystal that really has none."], "caution": "Some of these results are doubtful; see the notes after them.", "structure": {"cell": {"a": 5.941, "b": 3.504, "c": 6.008, "beta": 109.49}, "sites": [["Na", "1a", 0, 0, 0], ["Na", "1f", 0, 0.5, 0.5], ["Np", "1e", 0.5, 0.5, 0], ["Pu", "1g", 0.5, 0, 0.5], ["N", "2m", 0.3131, 0, 0.7834], ["N", "2n", 0.3184, 0.5, 0.251]], "relaxed_in": "r²SCAN", "starting_structure": "a calculated one from the Alexandria database"}, "values": {"has_imaginary_modes": null, "highest_frequency_cm-1": null, "mean_frequency_cm-1": null, "zero_point_energy_meV_per_atom": null, "vibrational_entropy_J_per_K_mol_atoms": null, "isochoric_heat_capacity_J_per_K_mol_atoms": null}, "ground_state": {"method": "r²SCAN", "program": "dft", "energy_above_hull_meV_per_atom": 0, "magnetic_order": "ferromagnetic", "kind_of_order_is_decided_in_this_method": false}, "notes_on_the_results": {"notes": ["The spectrum isn't settled, since shifts of the atoms by about 0.003 Å changed the energy or the moments by more than harmonic forces allow.", "So the following numbers, which the forces give all the same, don't count as values. They may be far off, and show neither that the crystal is stable nor that it would distort. They were found by frozen waves at 8 distinct wavevectors, interpolated by phonopy from a superlattice that is at least 7 Å across. The lowest mode is 498i cm⁻¹ at q = (0, 1/2, 0).", "At Γ the optical modes are at 82, 114, 117, 124, 146, 149, 180, 196, 216, 230, 261, 329, 335, 343, 360, 372, 374, 416, 464, 495 and 549 cm⁻¹. That is without the field of a longitudinal wave, with which the highest is 600 cm⁻¹. No mode elsewhere is higher.", "On the zone's boundary, where a wave doubles the cell, the lowest mode at each point is 498i cm⁻¹ at q = (0, 1/2, 0), 335i cm⁻¹ at q = (1/2, 1/2, 0), 277i cm⁻¹ at q = (0, 1/2, 1/2), 37 cm⁻¹ at q = (1/2, 0, 0), 52 cm⁻¹ at q = (0, 0, 1/2), 65 cm⁻¹ at q = (1/2, 0, 1/2) and 73 cm⁻¹ at q = (1/2, 1/2, 1/2).", "With every imaginary mode, which is 3.2% of all, taken as a real one of the same size, the sums over the zone give a mean frequency of 268 cm⁻¹, a zero-point energy of 49.8 meV per atom, and at 298 K an entropy of 25.2 and a heat capacity of 21.2 J/(K·mol of atoms).", "The remaining notes are on the crystal's structure and ground state.", "The magnetic order is undecided, since the lowest states are too close to rank with confidence."]}, "run_times": {"this_property": ["r²SCAN single point, 78 runs (spin-polarised): from 44 s (8 atoms, 432 k-points) to 31 min (16 atoms, 216 k-points) on 16 vCPUs, summing to 8.3 h.", "PBEsol+U single point, with its SCF unconverged, 3 runs (8 atoms, spin-polarised): from 36 s (80 k-points) to 2.8 min (384 k-points) on 4 vCPUs, summing to 5.9 min.", "PBEsol+U single point, 4 runs (8 atoms, spin-polarised): from 8 s (50 k-points, light settings) to 2.2 min (80 k-points) on 4 vCPUs (Intel Xeon), summing to 4.2 min.", "PBEsol+U single point, 2 runs (8 atoms, spin-polarised): 94 s (320 k-points) and 3.9 min (384 k-points) on 16 vCPUs.", "PBEsol+U search for the lowest filling of the orbitals, 2 runs (8 atoms, 24 k-points, spin-polarised, light settings): 39 to 83 s each on 4 vCPUs (Intel Xeon).", "PBEsol+U relaxation, 2 runs (8 atoms, spin-polarised): 95 s (144 k-points, 13 steps) and 22 min (160 k-points, 26 steps) on 16 vCPUs.", "PBEsol+U relaxation, with its SCF unconverged (8 atoms, 160 k-points, spin-polarised, 9 steps): 3.9 min on 16 vCPUs (Intel Xeon).", "PBEsol+U single point with band energies (8 atoms, 320 k-points, bands at 314 k-points, spin-polarised): 30 s on 16 vCPUs (Intel Xeon).", "PBEsol+U single point with band energies, 2 runs (8 atoms, 320 k-points, spin-polarised): 36 s (bands at 26 k-points) and 38 s (bands at 54 k-points) on 4 vCPUs (Intel Xeon).", "PBEsol+U DFPT permittivity and Born charges with their ground state (8 atoms, 210 k-points, 504-point k-mesh for the field's response in a reduced basis, 1,400-point k-mesh for the sum of the electric susceptibility, spin-polarised): 4.6 min on 16 vCPUs (Intel Xeon).", "phonopy, phonon spectrum and thermal properties from given force constants (8 atoms): 3 s on 4 vCPUs (AMD EPYC).", "Together these used 144 vCPU-hours."]}}